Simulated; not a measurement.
{"material": "amorphous Sn₆₅Zn₂₃Si₁₂ oxide", "family": "amorphous oxide semiconductors", "design": {"base": "Sn", "second": "Zn", "second_percent": 23, "third": "Si", "third_percent": 12, "fourth": null, "fourth_percent": 0}, "nominal_atomic_percent": {"O": 63.9, "Si": 4.33, "Sn": 23.47, "Zn": 8.3}, "method": "One cell of this glass, which learned potentials quenched from the melt and DFT then relaxed. One cell's values scatter about the glass's. Springs kept the hot anions from pairing. So fast a quench leaves more disorder than a real glass has, and the composition may really crystallise or unmix. VASP then calculated the cells in r²SCAN+rVV10 at one k-point, without spin. A cell counts as relaxed if no force is over 0.15 eV/Å. A learned potential proposes how the ions follow a strain or a field, and directions in which it slides are pinned. That can leave one cell's modulus a fifth too high. The moduli are Voigt's averages, an upper bound. Neighbours are counted within 1.32 times the cation's usual distance to its three nearest anions, and their means are over the cations. The mean bond length averages each kind of bond's median. The formation energy is from the elements' crystals and molecules, whose runs had their own cutoff and k-meshes, with no correction. The electrons' responses are plain r²SCAN's. The spectrum is of independent electrons on a finer mesh, with the empty bands raised by HSE06's shift. Tauc's line is fitted where α is 30,000 to 200,000 per cm, and no gap is given where it ends well below the cells' lowest transitions. The index is at 633 nm, from ε∞ in a finite field, with that spectrum's dispersion.", "check_against_measurements": {"summary": "Against measurements on dense films and bulk glasses of oxides and oxynitrides, this method's mean error, and its root-mean-square error in a change, were: density 1% low and 5% (45 cases); Young's modulus 18% low and 21% (29 cases); index 1% high and 3% (34 cases); dielectric constant κ 3% low and 37% (76 cases); Tauc gap 13% low and 23% (31 cases, and 1 with no value). Over amorphous materials of all sorts, they were 1% high and 2% for 50 bond lengths, and 1% high and 13% for 53 coordination numbers. No formation energy or thermal conductivity was compared.", "properties": {"density": {"bar": "met", "least_change_taken_as_resolved": "12%"}, "Young's modulus": {"bar": "missed, with an error in a change of 21% (23% among films), against a bar of 11% and 64% for predicting no change", "least_change_taken_as_resolved": "26%"}, "refractive index": {"bar": "missed, with an error in a change of 4.1% among films, against a bar of 3.5% and 19% for predicting no change", "least_change_taken_as_resolved": "7%"}, "dielectric constant κ": {"bar": "missed, with an error in a change of 37% (45% among films), against a bar of 15% and 90% for predicting no change", "least_change_taken_as_resolved": "57%"}, "mean bond length": {"bar": "missed, with an error in a change of 2.7% among films, against a bar of 2% and 22% for predicting no change", "least_change_taken_as_resolved": "4%"}, "mean coordination number": {"bar": "missed, with an error in a change of 13% (15% among films), against a bar of 10% and 69% for predicting no change", "least_change_taken_as_resolved": "17%"}}}, "atoms_in_the_cell": {"O": 65, "Si": 4, "Sn": 24, "Zn": 9}, "density_g_per_cm3": 5.86, "youngs_modulus_gpa": 103.719, "mean_coordination": 5.189, "mean_bond_length_angstrom": 2.013, "formation_energy_ev_per_atom": -1.831, "bulk_modulus_gpa": 80.163, "shear_modulus_gpa": 40.378, "failures": [], "structure_from_the_learned_potential": {"cubic_cell_side_angstrom": 10.917, "positions_angstrom": {"O": [[1.547, 5.063, 1.229], [10.903, 1.223, 8.417], [7.019, 1.276, 10.182], [9.102, 5.401, 0.465], [2.473, 1.069, 1.208], [5.549, 8.016, 2.97], [9.065, 3.371, 8.126], [9.895, 2.968, 0.072], [5.17, 10.917, 0.993], [10.743, 5.127, 9.239], [8.075, 7.612, 1.391], [2.5, 7.898, 6.918], [0.251, 7.486, 5.091], [7.094, 10.015, 2.472], [0.768, 9.805, 4.485], [7.18, 3.93, 5.811], [9.043, 10.019, 10.282], [9.948, 9.807, 6.612], [0.635, 9.69, 1.716], [10.523, 5.853, 3.203], [8.161, 6.502, 4.296], [9.414, 9.067, 3.401], [1.82, 10.819, 6.949], [6.043, 4.831, 3.616], [3.539, 5.613, 5.045], [0.181, 8.254, 8.226], [4.602, 0.837, 9.085], [1.418, 4.284, 4.581], [3.331, 3.525, 2.678], [4.887, 9.807, 6.633], [6.316, 8.837, 10.685], [4.3, 3.147, 5.584], [8.831, 7.265, 9.739], [4.584, 7.949, 8.703], [4.13, 3.664, 0.059], [3.225, 9.827, 3.212], [10.691, 7.442, 0.945], [8.709, 3.582, 2.421], [6.939, 5.662, 8.519], [9.234, 6.225, 6.755], [8.543, 0.788, 1.295], [5.277, 0.394, 4.372], [4.167, 5.805, 1.943], [1.05, 5.316, 6.896], [4.199, 4.877, 7.616], [6.697, 3.973, 0.36], [2.83, 9.788, 9.423], [0.618, 2.974, 2.205], [5.672, 2.351, 2.553], [10.565, 0.87, 3.272], [1.705, 2.985, 9.927], [6.054, 3.07, 8.55], [1.811, 2.59, 7.117], [10.826, 1.408, 5.791], [5.846, 6.804, 6.173], [2.265, 1.515, 4.137], [7.434, 9.077, 5.116], [5.485, 6.227, 10.525], [9.751, 3.829, 4.921], [6.858, 0.926, 7.541], [3.568, 8.362, 0.45], [7.546, 8.589, 7.859], [8.12, 0.866, 5.305], [1.992, 7.278, 2.725], [2.308, 7.015, 9.739]], "Si": [[6.039, 1.498, 8.859], [0.918, 1.242, 7.089], [3.347, 8.282, 9.748], [9.206, 7.011, 0.447]], "Sn": [[6.492, 10.653, 5.907], [10.46, 4.548, 1.596], [8.904, 5.364, 8.521], [10.662, 5.616, 5.366], [9.706, 10.644, 4.755], [9.364, 9.097, 8.546], [7.133, 10.468, 0.444], [0.378, 2.551, 4.162], [8.04, 2.589, 0.698], [4.232, 2.066, 3.913], [6.467, 7.532, 9.253], [1.672, 0.015, 2.869], [7.565, 8.169, 3.244], [0.978, 8.966, 6.403], [5.209, 4.571, 9.453], [2.296, 3.071, 0.857], [2.642, 5.456, 3.198], [10.818, 3.061, 9.209], [5.077, 9.993, 2.762], [5.413, 4.949, 5.699], [7.978, 4.507, 4.029], [2.648, 4.239, 6.407], [5.252, 4.143, 1.771], [0.177, 8.014, 3.053]], "Zn": [[3.609, 10.586, 7.82], [3.608, 0.089, 10.774], [4.341, 7.909, 6.611], [7.701, 7.377, 6.158], [1.844, 7.054, 0.703], [1.116, 6.526, 8.386], [8.103, 2.391, 6.711], [10.087, 10.585, 0.977], [5.023, 7.37, 1.187]]}}, "structure_relaxed_by_dft": {"cubic_cell_side_angstrom": 10.916, "positions_angstrom": {"O": [[1.55, 5.064, 1.223], [10.888, 1.201, 8.408], [7.005, 1.279, 10.188], [9.111, 5.394, 0.421], [2.5, 1.071, 1.243], [5.547, 8.013, 2.985], [9.063, 3.369, 8.127], [9.881, 2.957, 0.063], [5.167, 10.913, 0.993], [10.77, 5.108, 9.237], [8.05, 7.564, 1.409], [2.497, 7.89, 6.893], [0.245, 7.483, 5.084], [7.101, 10.001, 2.468], [0.766, 9.807, 4.485], [7.171, 3.913, 5.81], [9.043, 10.031, 10.286], [9.94, 9.816, 6.611], [0.639, 9.685, 1.715], [10.515, 5.848, 3.199], [8.162, 6.49, 4.3], [9.407, 9.063, 3.399], [1.821, 10.817, 6.932], [6.041, 4.831, 3.612], [3.545, 5.619, 5.049], [0.178, 8.248, 8.218], [4.588, 0.837, 9.081], [1.422, 4.286, 4.578], [3.336, 3.537, 2.682], [4.875, 9.812, 6.613], [6.335, 8.828, 10.689], [4.292, 3.147, 5.568], [8.829, 7.28, 9.736], [4.585, 7.984, 8.697], [4.123, 3.673, 0.058], [3.235, 9.828, 3.248], [10.676, 7.434, 0.955], [8.71, 3.592, 2.414], [6.952, 5.66, 8.519], [9.238, 6.21, 6.768], [8.534, 0.793, 1.312], [5.3, 0.407, 4.363], [4.174, 5.824, 1.946], [1.047, 5.31, 6.892], [4.194, 4.866, 7.62], [6.699, 3.988, 0.352], [2.795, 9.792, 9.42], [0.615, 2.978, 2.199], [5.681, 2.362, 2.542], [10.557, 0.875, 3.26], [1.693, 2.92, 9.947], [6.052, 3.069, 8.543], [1.795, 2.602, 7.134], [10.829, 1.41, 5.78], [5.852, 6.797, 6.19], [2.262, 1.519, 4.135], [7.427, 9.067, 5.121], [5.482, 6.235, 10.511], [9.748, 3.823, 4.918], [6.854, 0.909, 7.551], [3.575, 8.376, 0.452], [7.547, 8.613, 7.858], [8.119, 0.868, 5.306], [1.992, 7.289, 2.732], [2.318, 7.008, 9.735]], "Si": [[6.031, 1.495, 8.86], [0.914, 1.24, 7.084], [3.34, 8.292, 9.746], [9.189, 7.01, 0.442]], "Sn": [[6.495, 10.647, 5.908], [10.459, 4.557, 1.583], [8.92, 5.361, 8.546], [10.654, 5.614, 5.367], [9.704, 10.647, 4.747], [9.372, 9.115, 8.546], [7.132, 10.472, 0.45], [0.377, 2.555, 4.153], [8.031, 2.592, 0.706], [4.229, 2.061, 3.896], [6.465, 7.538, 9.237], [1.675, 0.004, 2.878], [7.561, 8.159, 3.255], [0.974, 8.962, 6.391], [5.216, 4.57, 9.45], [2.299, 3.069, 0.868], [2.654, 5.471, 3.204], [10.815, 3.04, 9.202], [5.082, 9.991, 2.764], [5.414, 4.947, 5.701], [7.974, 4.494, 4.033], [2.647, 4.237, 6.401], [5.252, 4.158, 1.765], [0.165, 8.004, 3.043]], "Zn": [[3.603, 10.58, 7.816], [3.594, 0.085, 10.772], [4.343, 7.91, 6.596], [7.711, 7.373, 6.17], [1.861, 7.054, 0.706], [1.13, 6.525, 8.378], [8.096, 2.384, 6.725], [10.087, 10.603, 0.989], [5.052, 7.39, 1.178]]}}, "run_times": ["melt and quench on the learned potential PET-MAD-S 1.6 (with VASP's single points, to correct its pressure), 6 runs (97 to 102 atoms): 1,987 to 4,977 s each on 16 vCPUs (AMD EPYC, Intel Xeon).", "r²SCAN+rVV10 relaxation in VASP, 6 runs (97 to 102 atoms): 606 to 1,525 s each on 16 vCPUs (AMD EPYC, Intel Xeon).", "r²SCAN response to a field in VASP, 4 runs (97 to 102 atoms): 1,547 to 2,581 s each on 16 vCPUs (AMD EPYC, Intel Xeon).", "r²SCAN+rVV10 force constants in VASP, 4 runs (97 to 102 atoms): 1,718 to 1,903 s each on 16 vCPUs (AMD EPYC, Intel Xeon).", "r²SCAN+rVV10 elastic constants in VASP, 6 runs (97 to 102 atoms): 2,121 to 3,631 s each on 16 vCPUs (AMD EPYC, Intel Xeon).", "HSE06 levels in VASP, 4 runs (97 to 102 atoms): 248 to 733 s each on 16 vCPUs (AMD EPYC, Intel Xeon).", "r²SCAN optical spectrum in VASP, 4 runs (97 to 102 atoms): 1,648 to 2,258 s each on 16 vCPUs (AMD EPYC)."]}